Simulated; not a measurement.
{"formula": "ScZrCS", "space_group": "P-6m2", "property": "optical response and colour of a metal", "method": {"name": "r²SCAN", "program": "dft", "known_error": "In our tests on 21 metals, its reflectance near 633 nm missed the measured one by 4 percentage points in the median, but by 19 to 28 in copper, TiN and AuAl₂, and in an earlier test by 38 in VN."}, "notes": ["The spectrum is that of independent particles, without local fields or spin–orbit coupling. The free electrons' damping isn't calculated, but taken as 0.1 eV. The transitions between bands are smeared by 0.1 eV, and their lifetimes, which would smooth peaks and dips, are left out.", "A reflectance is a flat surface's at normal incidence, and the colour is that of its mirror reflection in daylight. They and ε are means over polarisations. The film is free-standing and has that mean ε, and the sunlight is AM1.5G. The sphere is far smaller than the wavelength, and a value for a range is a mean over photon energy. The dip is the lowest clear local minimum from 390 to 750 nm, and its place is only rough.", "The lowest plasmon is taken as the first energy at which ε₁ rises through zero with an ε₂ under 2, or under 5 if that zero is sharp. The strongest peak of energy loss can lie far higher."], "values": {"unscreened_plasma_energy_of_free_electrons_eV": 3.46, "least_unscreened_plasma_energy_over_polarisations_eV": 1.32, "polarisation_of_plasmon_and_onset": "across c", "lowest_plasmon_eV": 0.99, "interband_onset_eV": null, "width_of_clear_window_above_plasmon_eV": 0.0, "reflectance_percent": {"450 nm": 45, "550 nm": 42, "633 nm": 38, "650 nm": 37}, "permittivity_at_633_nm": {"ε1": 11, "ε2": 9.3}, "dip_in_reflectance": {"wavelength_nm": 700, "reflectance_percent": 36}, "interband_ε2": {"0.5 eV": 0.05, "0.75 eV": 0.03, "1 eV": 1.3, "1.25 eV": 6.2, "1.5 eV": 9.8, "2 eV": 9.5, "3 eV": 10, "5 eV": 8.2}, "colour_CIELAB": {"L*": 71, "a*": -3, "b*": -4, "C*": 5}, "sunlight_absorbed_by_an_opaque_piece_percent": 58, "daylight_through_a_10_nm_film_percent": 32, "width_of_hyperbolic_range_eV": 0.47, "absorption_of_a_small_sphere_in_water_um2_per_um3": {"400 to 700 nm": 14, "700 to 1350 nm": 6.5}, "mean_interband_ε2_from_800_to_2500_nm": 3.5}, "structure": {"cell": {"a": 3.431, "c": 12.078}, "sites": [["Sc", "2g", 0, 0, 0.3559], ["Zr", "2h", "1/3", "2/3", 0.1518], ["C", "2i", "2/3", "1/3", 0.2497], ["S", "1a", 0, 0, 0], ["S", "1d", "1/3", "2/3", 0.5]], "relaxed_in": "r²SCAN", "starting_structure": "a calculated one from the Open Quantum Materials Database"}, "ground_state": {"method": "r²SCAN", "program": "dft", "energy_above_hull_meV_per_atom": 44, "magnetic_order": "none"}, "notes_on_the_results": {"notes": ["The free electrons' plasma energy is 3.46 eV (4.1 across c and 1.3 along c). The plasmon is given for light polarised across c, where the crystal conducts best. With the transitions between bands, the lowest plasmon lies at 0.99 eV, where that polarisation's ε₁ rises through zero and ε₂, with the free electrons' part, is 3.2. With such a loss a zero counts only if its width is under a fifth of its energy, and this one's width is 0.13 eV, which depends on the assumed damping. By axis, the lowest plasmons are: 0.99 eV across c and 0.43 eV along c.", "Up to 8 eV, the mean ε₂ of the transitions between bands has local peaks of 17 at 2.6 eV and 9.5 at 5.4 eV. For light polarised across c, the ε₂ of the transitions between bands is already over 1 at 0.3 eV, the lowest energy that is looked at, so no onset is given. But it falls under 1 higher up. Counting only energies below 5 eV, it stays there longest from 0.40 eV, and that stretch ends at 0.95 eV. It is over 1 at the plasmon, so no clear window, in which it would stay under 1, opens there.", "At 633 nm, depending on the polarisation, it reflects 36% across c and 41% along c, a contrast of 5 points.", "Between 0.5 and 5 eV, a small sphere of it in water absorbs with its most prominent peak at 0.92 eV, where its cross-section for each volume is 23 μm² per μm³ and ε is −3.5 + 2.9i for the polarisation that absorbs most. By 5 eV that cross-section has risen further, to 32. The sphere's plasmon needs ε₁ near −3.5 and a small ε₂.", "From 0.46 eV to 0.93 eV the crystal is hyperbolic: ε₁ is negative for one polarisation and positive for another, and in both larger in size than ε₂. The loss matters least at 0.61 eV, where ε is −33 + 7.3i across c and 8.9 + 0.74i along c. Its lower end is set by the positive ε₁, and just beyond it ε is 1.7 + 2.1i along c. Its upper end is set by the negative ε₁, and just beyond it ε is −2.4 + 2.9i across c."]}, "run_times": {"this_property": ["r²SCAN single point with independent-particle optics (8 atoms, 676 k-points, 92 bands, k·p interpolation between the k-points): 65 s on 4 vCPUs (Intel Xeon)."]}}